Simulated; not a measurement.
{"formula": "Na5HfAs3", "space_group": "P2_1/c", "property": "relaxed structure and formation energy", "method": {"name": "r²SCAN", "program": "dft", "known_error": "On compounds other than oxides and halides in our tests, it missed measured formation enthalpies by 0.06 eV per atom and volumes by 1.6% on average. Its competing phases and elements may have used any of our builds. Put on one zero, their energies agreed within 0.13 meV per atom in nine of ten, but about one magnetic run in fifty ended in another state."}, "notes": ["A learned potential took the relaxation's first steps, and DFT finished it. No distortion of lower symmetry was looked for, except any that an order of spins or orbitals brings, so the crystal may be unstable against one.", "The values with spin–orbit coupling rest on a further run, with no atom moved. All the others leave it out.", "The hull is built from a list of measured and predicted phases of these elements, in the same method. Most of those were relaxed by a learned potential and then loosely by DFT, which in a few left the potential's cell as it was.", "In our tests the cohesive energies of 22 transition metals missed by 0.4 eV per atom on average, and a compound carries its elements' errors in proportion.", "A label such as Na1 counts that element's sites, in the structure's order.", "The formation energy is relative to bcc Na, hcp Hf and black As (not its usual form).", "Our list of phases has no other structure of this formula, so none was compared.", "The gap in r²SCAN is typically 20 to 30% too narrow, by our tests."], "values": {"formation_energy_eV_per_atom": -0.75, "energy_above_hull_meV_per_atom": 0, "cohesive_energy_eV_per_atom": 3.01, "band_gap_eV": 1.22, "gap_is_direct": false, "least_direct_gap_eV": 1.25, "density_g_per_cm3": 3.94, "volume_Å3_per_atom": 24.27, "magnetic_order": "none", "formation_energy_with_spin_orbit_eV_per_atom": -0.751, "band_gap_with_spin_orbit_eV": 1.22, "least_direct_gap_with_spin_orbit_eV": 1.25, "dimensions_of_bonding": 3, "is_polar": false, "nearest_neighbours_Å": {"Hf–As": 2.56, "Na–As": 2.93}, "neighbours": {"Na1": "4 As (2 at 2.96, 1 at 2.98 and 1 at 3.08 Å) [NaAs₄ tetrahedron, angles 100 to 118°]", "Na2": "5 As at 2.96 to 3.65 Å, 6 Na at 3.22 to 3.71 Å and 2 Hf at 3.40 and 3.48 Å [1 more As at 3.93 Å]", "Na3": "5 As at 3.17 to 3.38 Å and 3 Na (1 at 3.33, 1 at 3.35 and 1 at 3.38 Å) [1 more As at 3.92 Å]", "Na4": "4 As (1 at 2.93, 2 at 2.95 and 1 at 2.96 Å) [NaAs₄, with angles of 93 to 121°]", "Na5": "5 As at 3.01 to 3.51 Å, 4 Na at 3.27 to 3.50 Å and 2 Hf at 3.53 and 3.62 Å", "Hf": "4 As at 2.56 to 2.64 Å, 7 Na at 3.40 to 3.62 Å and 1 Hf at 3.45 Å [HfAs₄ tetrahedron, angles 98 to 115°]", "As1 and As3": "1 Hf at 2.56 to 2.57 Å and 8 Na at 2.93 to 3.51 Å", "As2": "2 Hf at 2.61 and 2.64 Å (82° apart) and 7 Na at 2.95 to 3.65 Å"}, "lowest_mixture_of_other_formulas": [{"formula": "Na8HfAs4", "space_group": "Fd-3m", "share_of_atoms": 0.867, "formation_energy_eV_per_atom": -0.696, "structure_is_by_analogy": true}, {"formula": "NaHf2As3", "space_group": "Fddd", "share_of_atoms": 0.133, "formation_energy_eV_per_atom": -0.985, "structure_is_by_analogy": true}], "energy_above_that_mixture_meV_per_atom": -15}, "measured": ["Measured at an unlisted temperature: a = 8.433 Å, b = 7.549 Å, c = 16.164 Å and β = 121.08° (Zeitschrift für Naturforschung B 45, 559, 1990; COD 7222936). The relaxed volume is 0.8% smaller. In the measured cell, the relaxed fractional coordinates put every atom within 0.03 Å of its measured place.", "Measured: volume 24.48 Å³/atom (diffraction)."], "structure": {"cell": {"a": 8.419, "b": 7.521, "c": 16.101, "beta": 121.01}, "sites": [["Na", "4e", 0.0023, 0.1624, 0.0812], ["Na", "4e", 0.0844, 0.0069, 0.7626], ["Na", "4e", 0.2594, 0.512, 0.0932], ["Na", "4e", 0.3205, 0.6536, 0.7426], ["Na", "4e", 0.4042, 0.0286, 0.0846], ["Hf", "4e", 0.3386, 0.1418, 0.4136], ["As", "4e", 0.0559, 0.2412, 0.9173], ["As", "4e", 0.3423, 0.707, 0.9299], ["As", "4e", 0.3532, 0.2374, 0.2648]], "relaxed_in": "r²SCAN", "before_relaxation": {"source": "a measured one from the Crystallography Open Database", "space_group": "P2_1/c", "cell": {"a": 8.433, "b": 7.549, "c": 16.164, "beta": 121.08}, "sites": [["Na", "4e", 0.0015, 0.1652, 0.0804], ["Na", "4e", 0.0829, 0.0083, 0.7625], ["Na", "4e", 0.2605, 0.5113, 0.0927], ["Na", "4e", 0.3205, 0.6567, 0.7428], ["Na", "4e", 0.4046, 0.0275, 0.0851], ["Hf", "4e", 0.3393, 0.1415, 0.414], ["As", "4e", 0.0568, 0.2427, 0.9176], ["As", "4e", 0.3426, 0.706, 0.9296], ["As", "4e", 0.3533, 0.2367, 0.2655]]}}, "notes_on_the_results": {"notes": ["Through its 4 to 5 As, each Na shares edges with 7 to 10 Na and 0 to 2 Hf, and corners with 11 to 14 Na (Na–As–Na 98 to 147°) and 2 to 5 Hf. Through its 4 As, Hf shares edges with 7 Na and 1 Hf, and corners with 16 Na.", "The relaxed crystal is itself among the listed phases, one from the Materials Project, and the Materials Project or the COD lists a sample in its space group.", "No moments survive from a start with parallel spins.", "The band gap is indirect, from the zone-boundary point k = (0, 0.5, 0) to a point near k = (0.5, 0.42, 0). The least direct gap lies at the zone-boundary point k = (0, 0.5, 0). Here k is in the reciprocal axes of the conventional cell."]}, "run_times": {"relaxation_and_ground_state": ["The learned potential PET-MAD, first guess at the structure, which DFT may not use (36 atoms): 10 s on 4 vCPUs (AMD EPYC).", "r²SCAN single point, 2 runs (36 atoms): 25 s (12 k-points, spin-polarised) and 26 s (48 k-points) on 16 vCPUs (AMD EPYC).", "r²SCAN single point (36 atoms, 8 k-points): 27 s on 4 vCPUs (AMD EPYC).", "r²SCAN relaxation (36 atoms, 12 k-points, 4 steps): 20 s on 16 vCPUs (AMD EPYC).", "r²SCAN single point with band energies, 3 runs (36 atoms, 12 k-points): from 15 s (bands at 9 k-points) to 24 s (bands at 27 k-points) on 16 vCPUs (AMD EPYC), summing to 57 s.", "r²SCAN+SOC single point with band energies (36 atoms, 8 k-points, bands at 12 k-points): 43 s on 16 vCPUs (AMD EPYC).", "Together these used 48 vCPU-minutes."]}}